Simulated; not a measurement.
{"formula": "BaSbO(BO3)", "space_group": "Pnma", "property": "lattice thermal conductivity", "of": {"temperature_K": 300}, "method": {"name": "the phonons' Boltzmann equation by relaxation times, with three-phonon and isotope scattering, and wave-like tunnelling between branches, on forces from r²SCAN", "program": "The DFT code and phono3py 4.13, with our own scripts for the force constants", "known_error": "In our tests near 300 K, some in PBEsol, crystals that were too anharmonic for this method or had imaginary modes came out at 0.3 to 4 times the measured value."}, "notes": ["The crystal is taken as perfectly ordered, and any mixing of its elements on one kind of site, as in a solid solution, would usually lower the conductivity, and greatly if their masses differ widely.", "An element's sites are numbered in the order in which the structure lists them.", "Wavevectors q are in the reciprocal axes of the conventional cell.", "The values leave out spin–orbit coupling.", "The remaining notes are on the crystal's structure and ground state.", "The gap in r²SCAN is typically 20 to 30% too narrow, by our tests."], "caution": "Some of these results are doubtful; see the notes after them.", "structure": {"cell": {"a": 8.662, "b": 5.076, "c": 9.824}, "sites": [["Ba", "4c", 0.0063, 0.25, 0.1883], ["Sb", "4c", 0.1964, 0.25, 0.5523], ["B", "4c", 0.298, 0.25, 0.9511], ["O", "4c", 0.3036, 0.25, 0.0908], ["O", "4c", 0.4132, 0.25, 0.5802], ["O", "8d", 0.2061, 0.5101, 0.3856]], "relaxed_in": "r²SCAN", "starting_structure": "a guess, made by putting other elements into another crystal's structure, and relaxing or resizing it with learned potentials"}, "values": {"conductivity_W_per_m_K": null}, "ground_state": {"method": "r²SCAN", "program": "dft", "energy_above_hull_meV_per_atom": 0, "magnetic_order": "none"}, "notes_on_the_results": {"notes": ["The conductivity isn't settled, since the fitted force constants give imaginary phonons, among them one of 24i cm⁻¹ at q = (0, 0, 1/2) (in the Brillouin zone of Pnma), moving the atoms mostly along b, with 56% of its kinetic energy on Sb, 27% on Ba and 16% on O (11% on O1), so the crystal may be unstable at 0 K in this method, though the error from the fit or the k-points can be as large in a soft mode.", "With the imaginary modes simply left out, phono3py gives 2.0 W/(m K) at 300 K, as a mean over directions, with principal values from 1.1 to 3.6. That is by relaxation times and tunnelling, and without four-phonon scattering. It may be far off, and counts as no value. In our test in DFT, five real crystals with modes of up to 110i cm⁻¹ came out at 0.3 to 1.9 times their measured conductivities.", "In its harmonic spectrum, by frozen waves, a mode at Γ or on the zone's boundary is too soft, beside the calculation's noise, to be sure of its frequency or that it's real."]}, "run_times": {"this_property": ["Drawing of randomly displaced supercells: 2 s on 4 vCPUs (Intel Xeon).", "r²SCAN single point, 54 runs: from 8 s (140 atoms, 1 k-point) to 28 s (140 atoms, 4 k-points) on 16 vCPUs (AMD EPYC), summing to 15 min.", "r²SCAN DFPT permittivity and Born charges with their ground state (28 atoms, 24 k-points, further k-points of its own for the field's response): 21 s on 16 vCPUs (AMD EPYC).", "phono3py, harmonic phonons, after a fit of force constants to given forces (28 atoms, 225 q-points): 1.8 min on 16 vCPUs (AMD EPYC).", "phono3py, phonon Boltzmann transport by relaxation times with three-phonon scattering, after a fit of force constants to given forces (28 atoms, 225 q-points): 3.1 min on 16 vCPUs (AMD EPYC).", "Together these used 5.5 vCPU-hours."]}}